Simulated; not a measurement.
{"material": "amorphous As₄₄Se₅₆", "family": "infrared chalcogenide glasses", "design": {"base": "As", "second": "Se", "second_percent": 56, "third": null, "third_percent": 0, "fourth": null, "fourth_percent": 0}, "nominal_atomic_percent": {"As": 44.0, "Se": 56.0}, "method": "One cell of this glass, which learned potentials quenched from the melt and DFT then relaxed. One cell's values scatter about the glass's. The melts were cooled under a load, which was chosen to bring six trial glasses near their measured densities. So fast a quench leaves more disorder than a real glass has, and the composition may really crystallise or unmix. VASP then calculated the cells in r²SCAN+rVV10 at one k-point, without spin. A cell counts as relaxed if no force is over 0.15 eV/Å. A learned potential proposes how the ions follow a strain or a field, and directions in which it slides are pinned. That can leave one cell's modulus a fifth too high. The moduli are Voigt's averages, an upper bound. Neighbours are counted within 0.4 Å of the sum of their covalent radii but not across four-membered rings, and their means are over the atoms. The mean bond length averages each kind of bond's median. The formation energy is from the elements' crystals and molecules, whose runs had their own cutoff and k-meshes, with no correction. The electrons' responses are plain r²SCAN's. The spectrum is of independent electrons on a finer mesh, with the empty bands raised by HSE06's shift. Tauc's line is fitted where α is 100,000 to 400,000 per cm. The index is at 1550 nm, from that spectrum alone. The index leaves out the defects' absorption, below the Tauc gap or under 0.25 eV in r²SCAN. A nearly gapless cell's index can be a fifth from the others'.", "check_against_measurements": {"summary": "Against measurements on chalcogenide films and glasses, this method's mean error, and its root-mean-square error in a change, were: density 3% low and 4% (32 cases, and 1 with no value); Young's modulus 14% low and 20% (32 cases); index 7% high and 11% (18 cases); dielectric constant κ 4% high and 24% (8 cases, and 2 with no value); Tauc gap 22% low and 29% (27 cases). Over amorphous materials of all sorts, they were 1% high and 2% for 50 bond lengths, and 1% high and 13% for 53 coordination numbers. Between like materials the Tauc gap did no better than predicting no change. There were too few cases to judge dielectric constant κ. No formation energy or thermal conductivity was compared.", "properties": {"density": {"bar": "met", "least_change_taken_as_resolved": "10%"}, "Young's modulus": {"bar": "missed, with an error in a change of 20%, against a bar of 13% and 44% for predicting no change", "least_change_taken_as_resolved": "22%"}, "refractive index": {"bar": "missed, with an error in a change of 11%, against a bar of 3.5% and 22% for predicting no change", "least_change_taken_as_resolved": "13%"}, "mean bond length": {"bar": "missed, with an error in a change of 2.7% among films, against a bar of 2% and 22% for predicting no change", "least_change_taken_as_resolved": "4%"}, "mean coordination number": {"bar": "missed, with an error in a change of 13% (15% among films), against a bar of 10% and 69% for predicting no change", "least_change_taken_as_resolved": "17%"}}, "failed": {"Tauc gap, between like materials": "an error in a change of 29%, against a bar of 9% and 24% for predicting no change"}}, "atoms_in_the_cell": {"As": 44, "Se": 56}, "density_g_per_cm3": 4.463, "youngs_modulus_gpa": 15.736, "mean_coordination": 2.44, "mean_bond_length_angstrom": 2.432, "formation_energy_ev_per_atom": -0.042, "static_dielectric_constant": 9.51, "refractive_index": 2.82, "tauc_gap_ev": 1.664, "bulk_modulus_gpa": 14.613, "shear_modulus_gpa": 5.958, "electronic_dielectric_constant": 7.555, "hse06_gap_between_levels_at_gamma_ev": 1.663, "failures": [], "structure_from_the_learned_potential": {"cubic_cell_side_angstrom": 14.254, "positions_angstrom": {"As": [[2.538, 7.232, 11.279], [7.022, 5.615, 13.481], [0.769, 10.115, 12.799], [12.905, 4.308, 9.006], [13.616, 1.346, 4.218], [2.516, 11.315, 14.146], [3.438, 0.991, 6.817], [8.276, 0.188, 6.003], [1.394, 7.101, 5.17], [0.493, 6.053, 2.359], [5.68, 0.123, 9.28], [13.939, 10.059, 7.189], [5.258, 3.737, 10.58], [9.668, 9.933, 4.542], [4.184, 3.41, 1.928], [11.781, 2.887, 12.168], [12.366, 0.498, 1.095], [9.946, 7.316, 12.176], [10.066, 12.189, 8.119], [4.305, 0.315, 14.136], [5.117, 8.723, 13.591], [10.52, 11.803, 1.49], [1.565, 13.99, 2.044], [12.153, 6.101, 0.522], [6.165, 9.324, 5.778], [8.013, 8.011, 6.836], [0.174, 2.918, 7.536], [10.819, 12.18, 11.985], [10.425, 3.163, 4.961], [9.977, 1.128, 0.713], [1.246, 14.05, 4.514], [2.178, 10.229, 4.499], [12.449, 6.402, 5.312], [12.239, 13.311, 8.79], [7.084, 2.708, 3.748], [6.897, 5.738, 7.013], [3.91, 4.134, 8.501], [4.267, 6.872, 3.326], [1.104, 2.293, 11.255], [6.737, 8.866, 1.256], [1.62, 10.262, 10.458], [11.698, 9.214, 9.898], [4.016, 11.744, 7.361], [8.01, 10.208, 13.855]], "Se": [[0.233, 4.492, 10.811], [2.568, 1.795, 4.753], [9.743, 10.414, 10.697], [4.792, 6.344, 8.025], [0.002, 6.414, 6.984], [10.197, 9.536, 2.213], [3.967, 5.741, 1.168], [8.116, 5.297, 9.072], [3.953, 13.768, 2.128], [5.917, 10.901, 12.93], [7.351, 13.12, 10.517], [0.767, 8.086, 9.854], [9.08, 7.603, 4.725], [4.625, 1.474, 11.005], [2.742, 8.694, 2.637], [6.022, 10.532, 7.855], [13.308, 4.714, 3.845], [1.547, 7.933, 13.355], [3.025, 5.362, 4.766], [0.911, 11.693, 1.71], [14.192, 4.814, 0.352], [9.186, 14.092, 9.425], [12.132, 13.91, 3.373], [8.853, 4.3, 3.476], [13.522, 1.228, 12.42], [10.942, 4.949, 6.524], [11.268, 2.733, 9.809], [3.155, 2.487, 14.209], [7.443, 10.886, 4.45], [13.234, 7.841, 1.854], [11.583, 9.496, 7.458], [2.449, 13.431, 12.985], [10.348, 13.243, 5.92], [9.164, 5.059, 12.485], [9.927, 1.399, 12.58], [12.914, 12.133, 10.796], [8.32, 12.32, 0.676], [13.857, 12.482, 7.236], [4.884, 13.494, 5.919], [2.747, 8.727, 6.314], [6.436, 7.439, 12.004], [6.458, 2.789, 1.401], [11.752, 10.932, 13.842], [3.851, 12.82, 9.513], [10.433, 7.164, 9.787], [8.903, 2.435, 6.681], [7.407, 3.171, 9.718], [7.944, 6.829, 1.122], [11.59, 2.741, 1.389], [3.776, 9.225, 10.688], [12.304, 6.982, 12.568], [5.098, 2.741, 6.926], [8.156, 0.541, 3.606], [12.786, 1.473, 6.506], [13.98, 9.95, 4.755], [0.888, 1.236, 9.104]]}}, "structure_relaxed_by_dft": {"cubic_cell_side_angstrom": 14.214, "positions_angstrom": {"As": [[2.553, 7.178, 11.106], [7.046, 5.618, 13.408], [0.743, 10.057, 12.641], [12.866, 4.334, 8.939], [13.692, 1.379, 4.155], [2.475, 11.247, 14.05], [3.466, 0.914, 6.877], [8.133, 0.211, 6.041], [1.343, 7.115, 5.114], [0.455, 6.051, 2.377], [5.713, 0.097, 9.453], [13.864, 10.124, 7.106], [5.23, 3.773, 10.625], [9.511, 9.909, 4.507], [4.202, 3.429, 1.966], [11.814, 2.881, 12.12], [12.304, 0.54, 1.083], [9.928, 7.287, 12.063], [9.893, 12.08, 8.112], [4.262, 0.304, 14.155], [5.099, 8.682, 13.53], [10.529, 11.796, 1.498], [1.585, 13.823, 2.067], [12.149, 6.191, 0.472], [6.177, 9.384, 6.078], [8.087, 7.92, 6.888], [0.265, 2.949, 7.547], [10.873, 12.103, 11.974], [10.348, 3.163, 4.966], [9.916, 1.173, 0.668], [1.285, 13.963, 4.545], [2.282, 10.232, 4.438], [12.306, 6.436, 5.296], [12.041, 13.268, 8.739], [7.012, 2.705, 3.698], [6.969, 5.629, 7.067], [3.91, 4.079, 8.492], [4.252, 6.843, 3.318], [1.145, 2.32, 11.186], [6.726, 8.899, 1.217], [1.693, 10.239, 10.304], [11.714, 9.159, 9.752], [4.222, 11.568, 7.625], [7.981, 10.229, 13.749]], "Se": [[0.233, 4.523, 10.753], [2.696, 1.686, 4.755], [9.789, 10.336, 10.646], [4.806, 6.273, 7.965], [14.189, 6.347, 6.908], [10.122, 9.525, 2.191], [3.967, 5.726, 1.141], [8.109, 5.242, 9.188], [3.971, 13.544, 2.12], [5.828, 10.913, 12.914], [7.363, 13.107, 10.743], [0.816, 8.076, 9.677], [8.966, 7.568, 4.683], [4.568, 1.511, 11.075], [2.705, 8.655, 2.594], [6.425, 10.708, 8.084], [13.0, 4.775, 3.729], [1.516, 7.868, 13.196], [2.957, 5.34, 4.716], [0.878, 11.536, 1.699], [14.166, 4.838, 0.339], [9.089, 14.029, 9.437], [12.118, 13.946, 3.381], [8.817, 4.261, 3.403], [13.605, 1.29, 12.504], [10.8, 4.976, 6.531], [11.326, 2.665, 9.741], [2.998, 2.423, 0.139], [7.208, 10.74, 4.402], [13.31, 7.925, 1.749], [11.529, 9.451, 7.3], [2.381, 13.409, 12.974], [10.212, 13.238, 5.949], [9.197, 5.025, 12.432], [9.949, 1.382, 12.487], [12.914, 12.098, 10.686], [8.368, 12.351, 0.616], [13.621, 12.537, 7.091], [4.773, 13.296, 5.986], [2.755, 8.71, 6.263], [6.437, 7.413, 11.918], [6.418, 2.703, 1.339], [11.821, 10.888, 13.84], [3.808, 12.82, 9.614], [10.455, 7.107, 9.669], [8.785, 2.462, 6.682], [7.35, 3.097, 9.783], [7.977, 6.883, 1.058], [11.512, 2.789, 1.337], [3.82, 9.179, 10.592], [12.298, 7.038, 12.473], [5.167, 2.668, 7.006], [8.02, 0.504, 3.634], [12.823, 1.586, 6.422], [14.034, 10.069, 4.673], [0.66, 1.176, 9.145]]}}, "run_times": ["melt and quench on a learned NEP in LAMMPS, and an anneal on PET-MAD-S 1.6, 6 runs (100 atoms): 860 to 1,856 s each on 4 vCPUs (AMD EPYC).", "r²SCAN+rVV10 relaxation in VASP, 6 runs (100 atoms): 531 to 1,775 s each on 16 vCPUs (AMD EPYC, Intel Xeon).", "r²SCAN response to a field in VASP, with no result: 99 s on 16 vCPUs (AMD EPYC).", "r²SCAN+rVV10 elastic constants in VASP, 6 runs (100 atoms): 519 to 1,074 s each on 16 vCPUs (AMD EPYC, Intel Xeon).", "HSE06 levels in VASP, 4 runs (100 atoms): 173 to 224 s each on 16 vCPUs (AMD EPYC, Intel Xeon).", "r²SCAN optical spectrum in VASP, 4 runs (100 atoms): 386 to 587 s each on 16 vCPUs (AMD EPYC, Intel Xeon).", "r²SCAN response to a field in VASP, 3 runs (100 atoms): 964 to 2,015 s each on 16 vCPUs (AMD EPYC, Intel Xeon).", "r²SCAN+rVV10 force constants in VASP, 3 runs (100 atoms): 445 to 616 s each on 16 vCPUs (AMD EPYC)."]}